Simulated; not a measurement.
{"formula": "MgCdZn2Te4", "space_group": "I-42m", "property": "refractive index and optical absorption", "method": {"name": "r²SCAN+rVV10 by independent particles, moved to HSE06's gap, without excitons, local fields, phonons or spin–orbit coupling", "program": "dft", "known_error": "In our tests on 54 crystals with direct gaps over 1.2 eV, it missed the refractive index measured below the gap by 3% on average, while Abbe numbers were about a quarter too high, and absorption near the edge was often only half the measured."}, "notes": ["The onsets share the error of HSE06's gap. In our tests on 150 semiconductors to which it gave 1 to 4 eV, HSE06 missed the measured gap by 0.3 eV on average, and was up to about 1 eV too narrow in ionic ones.", "The remaining notes are on the crystal's structure and ground state.", "The gap in r²SCAN+rVV10 is typically 20 to 30% too narrow, by our tests.", "With spin–orbit coupling a gap in r²SCAN+rVV10 is usually too narrow, so it needn't be nearer the real one than the gap without."], "caution": "Some of these results are doubtful; see the notes after them.", "values": {"refractive_index_at_long_wavelengths": 2.59, "electronic_permittivity": 6.73, "refractive_index_at_589_nm": 2.86, "refractive_index_at_589_nm_by_polarisation": {"across c": 2.87, "along c": 2.86}, "birefringence_at_long_wavelengths": 0.002, "birefringence_at_589_nm": 0.011, "abbe_number": null, "onset_of_direct_absorption_at_1_per_μm_eV": 2.29, "onset_above_band_gap_eV": 0.05, "onset_of_direct_absorption_at_10_per_μm_eV": 3.31, "direct_absorption_at_589_nm_per_μm": 0, "efficiency_of_an_ideal_solar_cell_0.5_μm_thick_by_direct_absorption_percent": 15.9}, "structure": {"cell": {"a": 6.248, "c": 12.686}, "sites": [["Mg", "2a", 0, 0, 0], ["Cd", "2b", 0, 0, 0.5], ["Zn", "4d", 0, 0.5, 0.25], ["Te", "8i", 0.2469, 0.2469, 0.134]], "relaxed_in": "r²SCAN+rVV10", "starting_structure": "a calculated one from the Alexandria database"}, "ground_state": {"method": "r²SCAN+rVV10", "program": "dft", "energy_above_hull_meV_per_atom": 17, "magnetic_order": "none"}, "notes_on_the_results": {"notes": ["Every transition is moved up by 0.43 eV, which makes the least direct gap 2.24 eV, as in HSE06. That is also its band gap.", "The transition across r²SCAN+rVV10's least direct gap, at Γ, is allowed: its Kane energy 2|p|²/m is 7.6 eV, as a mean over polarisations (11 across c and 0.00 along c). That is summed over the 2 transitions within about 0.03 eV of the lowest. Another strong transition lies only 0.06 eV higher, and isn't counted.", "The polarisations' onsets lie close together: their spread, from where one reaches 1 per μm to where all do, is 0.06 eV.", "Up to 9 eV, the mean ε₂, smoothed, has peaks of 15 at 5.1 eV and 10 at 6.6 eV.", "The mean index rises by 0.2345 from 656 to 486 nm, for an Abbe number of 8.0, which doesn't count, since the crystal absorbs at or near those wavelengths.", "Sunlight (AM1.5G) offers 9.9 mA/cm² above the band gap of 2.24 eV, of which a film 500 nm thick on a mirror, with no reflection at its front, absorbs 8.9. With only the radiative loss of a perfect absorber with that gap, a film's efficiency would be 15.9%.", "Spin–orbit coupling, which is left out, narrows the least direct gap by 0.30 eV, and may move the onsets by as much. The absorption at 589 nm could then be much stronger. A solar cell's efficiency could be far from this one."]}, "run_times": {"this_property": ["HSE06 single point with band energies (8 atoms, 75 k-points, bands at 3 k-points): 1.7 min on 16 vCPUs (Intel Xeon).", "r²SCAN+rVV10 single point with independent-particle optics, 2 runs (8 atoms, 75 k-points): 26 s (1 k-point for the optics, 16 empty bands) and 1.8 min (44 empty bands) on 4 vCPUs (AMD EPYC).", "Together these used 36 vCPU-minutes."]}}